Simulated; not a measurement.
{"title": "Selective deposition: a molecule's loss from a full layer of EtOH [ethanol] on amorphous TiO₂ with 4.1 OH per nm², by heat", "notation": "A star marks what is bound to the surface. Where an atom or a bond is called the face's, it may be the layer's.", "scope": "Only a few sorts of loss were searched, and “the by-product” is whatever leaves the layer. The molecule's going back as it came isn't among them. A step that takes a proton of the face's was tried only for a molecule with one nearby. No other isomer of what leaves was searched.", "series": [{"series": "Selective deposition: a molecule's loss from a layer of EtOH [ethanol] on each surface, by heat", "what_changes": "the surface"}, {"series": "Selective deposition: a molecule's loss from a layer of each inhibitor on amorphous TiO₂ with 4.1 OH per nm², by heat", "what_changes": "the inhibitor"}], "method": {"slab": "The slab is a free film of fixed area, which a learned potential quenched from the melt and r²SCAN+rVV10 relaxed. Its lower part is held, and its back is bare. r²SCAN+rVV10 chose the places of three split water molecules on top, and found none of the potential's annealed forms lower. It carries a layer of C₂H₅O from EtOH, held by O–Ti bonds, in place of some of the face's OH (EtOH + OH* → C₂H₅O* + H₂O), with 6 in the cell, or 4.1 per nm². Learned potentials proposed that packing, and it's full by our own criterion. For each sort of loss up to three molecules were tried, from the half that the potential finds better held (or the nearest pairs, for a disulfide), and the easiest is given. A weaker one may go sooner, and the last ones later. For this record DFT relaxed all but the 47 held atoms of the slab's 153 (Ti₃₆C₁₂H₃₀O₇₅), in a periodic cell of 13.00 by 13.00 Å at 120° (1.46 nm²) that is 30 Å high.", "dft": "Plane-wave PAW DFT, with a cutoff of 540 eV (around which the plane waves fade out), the Γ point alone, Gaussian smearing of 0.01 eV and a dipole correction. Each gas is one molecule in a box, at the same cutoff. Structures were converged on r²SCAN+rVV10's own forces, to 0.03 eV/Å unless a doubt says otherwise, by our optimiser, in which a learned potential only chooses the next point. Each energy is then a single point with a search for lower electronic states, magnetic ones included. The values in HSE06-D3(BJ), optB88-vdW, rev-vdW-DF2 and ωB97M-V are such single points on r²SCAN+rVV10's structures, and not those methods' own minima or saddles.", "search_for_reactions": "The sorts of reaction were chosen by rule, from the molecule's groups and the face's sites. Each was searched with the potential PET-MAD (PET-MAD-S 1.6, learned from r²SCAN without spin), with D3(BJ) added, from many conformers at a few sites of each kind, by climbing from half-made bonds and by driving them. DFT followed the likeliest paths of the likeliest sorts, going by their tops and by how firmly their products are held. A product is its own path's, and a lower one may lie at another site. A saddle has a negative curvature in DFT, and was followed down on both sides. No barrier was searched for between the layer and a path's own start. A lower path, or another reaction altogether, may exist.", "warnings": "The optimiser's points go through the program's interface for dynamics, which can warn of a trajectory's energy whenever the search jumps to an unrelated structure. A real change of electronic state at a given structure shows against its single point, and is then listed as a doubt.", "states": "All of these are r²SCAN+rVV10's, unless a key names another method. An atom's number is its place in the cell, and a bonded neighbour is any atom within about 1.3 times the sum of the covalent radii, which at a saddle can be a mere contact. Energies count from the surface before the step, with any arriving gas far away. An imaginary wavenumber is from DFT's curvature along a direction that the optimiser's model gave, so its size is a lower limit. A slab's gap and edges are those of the whole thin slab at its k-points, surface states and underside included, so they aren't the material's own. Where a molecule has no bound empty level, its LUMO is a state of its box. The dipole is the whole cell's, and is positive where its positive end is on top. Lists of vibrations hold the other atoms still, and so can give a smaller imaginary one. Positions are those of the molecule and the atoms that hold it, with the vacuum along +z."}, "known_errors": ["This method's transition states missed our check against measurements: r²SCAN+rVV10 put 18 of 19, mostly of small molecules on silicon and metals, lower against the gas than experiments do, and was off by 0.38 eV on average (76% of their mean size, or 3.7 decades in a rate at 250 °C), and rev-vdW-DF2 by 0.30 eV (59%). A second check judged r²SCAN+rVV10's mean errors by pass marks that we fixed beforehand. Its measurements are mostly of small molecules, and its desorptions mostly of weakly bound ones, near 200 K. The 55 free-energy barriers to desorption from metals were 22% off, mostly too high, which passes, but is no better than guessing one value for all (rev-vdW-DF2 was 30% off, mostly too low, and misses). Without Au and Ag r²SCAN+rVV10's error is 32%, which would miss. The 31 on bare oxides and graphite were 18% off, which passes (rev-vdW-DF2 was 29% off, and misses). The 20 prefactors of desorption were 1.5 decades off, mostly too high, which only just passes, but is no better than guessing one value for all. The 16 free-energy barriers to a first reaction on metals were 26% off, mostly too low, which misses (rev-vdW-DF2 was 26% off, mostly too low, and misses). The 14 free-energy barriers to a layer's decomposition on metals were 51% off, mostly too high, which misses, and is no better than guessing one value for all (rev-vdW-DF2 was 50% off, and misses). The worst was four times too high, in a perfect layer that left its fragments no free site, and 3 more layers gave no value. The 10 chances that a precursor reacts at a collision were 4.2 decades off, too high in 8, which misses, and is no better than guessing one value for all (rev-vdW-DF2 was 4.0 decades off, too high in 8, and misses). About half of those references are our estimates from the dose that saturates a face, whereas the calculation is for its best site. The 12 chances that H₂ or CH₄ reacts at a collision with a metal were 1.6 decades off, too high in 12, which passes (rev-vdW-DF2 was 1.0 decades off, too high in 10, and passes). The 43 full layers' densities were 27% off, which misses. On metals the outcome was right for 42 of 43 molecules that react on heating, and 18 of 27 that leave whole, which misses. Another 5 of its slowest cases hadn't ended. No rate was checked for a precursor of Mo, Ru or Hf, on a native oxide, or for any precursor on a layer.", "Outside the rates, energies are electronic ones, extrapolated to no smearing, with no zero-point, thermal or entropy terms and no spin–orbit coupling. They hold for this slab and coverage, and the slab's size wasn't varied for this case.", "The layer is one small, perfect patch, and its neighbours' rearranging adds noise to every energy. A molecule beside a gap, a step or an earlier loss may go much sooner. One that has made further bonds to the face or to its neighbours, which this layer leaves out, may go much later.", "These are calculated steps on ideal slabs, and no forecast of whether or where a film grows, even where the methods agree. A rule that we built on such steps called 22 of 50 published cases of selective deposition rightly (44%), where always saying “no selectivity” gets 25."], "doubts": ["Some of these results are doubtful; see the notes after them."], "reactions": [{"sort": "loss of an alkene", "equation": "C₂H₅O* → C₂H₄ + O* + H*", "reacting_bonds": {"where_the_path's_search_began": "with a hydrogen going to an O atom bonded to two Ti, for the second molecule that was tried", "bonds_to_form": ["H143–O70"], "bonds_to_break": ["O140–C139", "C138–H143"]}, "outcome": "Two saddles were found on the path.", "values": [{"quantity": "energy of the highest saddle, from the surface before it", "eV": {"r²SCAN+rVV10": 1.59, "HSE06-D3(BJ)": 1.6, "optB88-vdW": 1.65, "rev-vdW-DF2": 1.57, "ωB97M-V": 1.75}, "agreement": "The slab's 5 methods with dispersion agree on the sign, and span 0.18 eV, or 11% of r²SCAN+rVV10's value."}, {"quantity": "reaction energy with all the products on the surface, from the surface before it", "eV": {"r²SCAN+rVV10": 0.3, "HSE06-D3(BJ)": 0.33, "optB88-vdW": 0.28, "rev-vdW-DF2": 0.32, "ωB97M-V": 0.21}, "agreement": "The slab's 5 methods with dispersion agree on the sign, and span 0.12 eV, or 40% of r²SCAN+rVV10's value."}, {"quantity": "reaction energy with the by-product in the gas, from the surface before it", "eV": {"r²SCAN+rVV10": 0.77, "HSE06-D3(BJ)": 0.86, "optB88-vdW": 0.8, "rev-vdW-DF2": 0.7, "ωB97M-V": 0.7}, "agreement": "The slab's 5 methods with dispersion agree on the sign, and span 0.16 eV, or 21% of r²SCAN+rVV10's value."}, {"quantity": "desorption energy of the by-product, which includes the surface's relaxation afterwards, with no barrier searched for", "eV": {"r²SCAN+rVV10": 0.47, "HSE06-D3(BJ)": 0.53, "optB88-vdW": 0.52, "rev-vdW-DF2": 0.38, "ωB97M-V": 0.49}, "agreement": "The slab's 5 methods with dispersion agree on the sign, and span 0.15 eV, or 32% of r²SCAN+rVV10's value."}], "states": [{"state": "the path's start", "is": "a minimum", "energy_eV": 0.0, "lengths_Å": {"H143–O70": 2.81, "O140–C139": 1.44, "C138–H143": 1.09}}, {"state": "saddle 1", "is": "a saddle", "energy_eV": 1.59, "lengths_Å": {"H143–O70": 1.09, "O140–C139": 1.47, "C138–H143": 1.59}, "angles_deg": {"C138–H143–O70": 157}, "imaginary_wavenumber_per_cm": 611, "bonded_neighbours_Å": {"O70": "H143 1.09, Ti54 1.80, Ti98 2.17", "C138": "H142 1.09, H141 1.09, C139 1.50, Ti98 2.33", "C139": "H144 1.09, H145 1.09, O140 1.47, C138 1.50", "O140": "C139 1.47, Ti43 1.82, Ti98 2.20", "H143": "O70 1.09, Ti98 2.06"}, "bader_charges_e": {"O70": -1.18, "C138": -0.39, "C139": 0.45, "O140": -1.14, "H143": 0.53}, "gap_eV": {"r²SCAN+rVV10": 2.45, "HSE06-D3(BJ)": 3.43}, "dipole_e_Å": 1.28, "other_bonds_since_the_reactants": "Ti98–C138 and Ti98–H143 formed"}, {"state": "intermediate 1", "is": "a minimum", "energy_eV": 1.29, "lengths_Å": {"H143–O70": 0.97, "O140–C139": 1.48, "C138–H143": 2.65}, "other_bonds_since_the_reactants": "Ti98–C138 formed"}, {"state": "saddle 2", "is": "a saddle", "energy_eV": 1.41, "lengths_Å": {"H143–O70": 0.97, "O140–C139": 1.73, "C138–H143": 2.77}, "angles_deg": {"C138–H143–O70": 89}, "imaginary_wavenumber_per_cm": 398, "bonded_neighbours_Å": {"O70": "H143 0.97, Ti54 1.89, Ti98 2.20", "C138": "H141 1.09, H142 1.09, C139 1.42, Ti98 2.27", "C139": "H145 1.09, H144 1.09, C138 1.42, O140 1.73", "O140": "C139 1.73, Ti43 1.77, Ti98 2.12", "H143": "O70 0.97"}, "bader_charges_e": {"O70": -1.21, "C138": -0.27, "C139": 0.19, "O140": -1.06, "H143": 0.61}, "gap_eV": {"r²SCAN+rVV10": 2.05, "HSE06-D3(BJ)": 3.02}, "dipole_e_Å": 1.25, "other_bonds_since_the_reactants": "Ti98–C138 formed"}, {"state": "the path's end", "is": "a minimum", "energy_eV": 0.3, "lengths_Å": {"H143–O70": 0.97, "O140–C139": 2.85, "C138–H143": 3.28}, "bonded_neighbours_Å": {"O70": "H143 0.97, Ti54 1.91, Ti98 2.17", "C138": "H142 1.08, H141 1.08, C139 1.33", "C139": "H145 1.08, H144 1.08, C138 1.33", "O140": "Ti43 1.73, Ti98 1.94", "H143": "O70 0.97"}, "bader_charges_e": {"O70": -1.22, "C138": -0.06, "C139": -0.06, "O140": -1.1, "H143": 0.61}, "gap_eV": {"r²SCAN+rVV10": 2.97, "HSE06-D3(BJ)": 4.14}, "dipole_e_Å": 1.17}, {"state": "the surface after the step", "is": "a minimum", "lengths_Å": {"H143–O70": 0.97}, "bonded_neighbours_Å": {"O70": "H143 0.97, Ti54 1.90, Ti98 2.19", "O140": "Ti43 1.75, Ti98 1.92", "H143": "O70 0.97"}, "bader_charges_e": {"O70": -1.22, "O140": -1.1, "H143": 0.61}, "gap_eV": {"r²SCAN+rVV10": 2.98, "HSE06-D3(BJ)": 4.17}, "band_edges_from_the_vacuum_eV": {"r²SCAN+rVV10": {"highest_filled": -6.52, "lowest_empty": -3.54}, "HSE06-D3(BJ)": {"highest_filled": -7.27, "lowest_empty": -3.1}}, "dipole_e_Å": 1.12}, {"state": "the leaving gas", "is": "a molecule of C₂H₄", "bonded_neighbours_Å": {"C138": "H142 1.08, H141 1.08, C139 1.32", "C139": "H144 1.08, H145 1.08, C138 1.32"}, "bader_charges_e": {"C138": -0.03, "C139": -0.03}, "homo_lumo_gap_eV": {"r²SCAN+rVV10": 6.24, "HSE06-D3(BJ)": 7.1}}], "vibrations_at_its_top": {"method": "r²SCAN+rVV10, harmonic, with imaginary wavenumbers written as negative", "moving_atoms": "C2H5O2", "zero_point_energy_less_the_reactants_eV": -0.15, "wavenumbers_per_cm": [3104, 3074, 3039, 3021, 1917, 1482, 1429, 1349, 1256, 1171, 1081, 1027, 988, 892, 831, 731, 675, 623, 439, 362, 311, 267, 248, 199, 170, 133, -522]}, "positions_Å": {"saddle 1": "Ti43 -3.03 6.42 14.34; Ti54 1.51 7.29 12.32; O70 0.58 7.01 13.84; Ti98 -0.22 8.26 15.41; C138 0.44 6.23 16.35; C139 -1.00 5.85 16.53; O140 -1.77 6.72 15.63; H141 1.08 5.39 16.07; H142 0.89 6.73 17.21; H143 0.72 6.53 14.81; H144 -1.22 4.81 16.25; H145 -1.39 6.04 17.53", "the surface after the step": "Ti43 -2.92 6.42 14.41; Ti54 1.52 7.30 12.30; O70 0.55 6.94 13.89; Ti98 -0.41 8.28 15.34; O140 -1.60 6.78 15.51; H143 0.31 6.01 14.02"}}], "rates": {"about": "Rates are by transition-state theory, from each named method's energies on r²SCAN+rVV10's structures, with a value for each temperature. The spread is the range of the methods' logarithms. rev-vdW-DF2 and optB88-vdW are close kin, so their agreement shows little. Gases are ideal, with their translation, rigid rotation, symmetry number and spin. Calculated vibrations are r²SCAN+rVV10's harmonic ones, of the whole molecule and of the surface's light atoms that it engages. A small imaginary one counts as real, and any under 50 cm⁻¹ is raised to that. Every site is taken to cover 0.2 nm², to match the calculated one, to ignore its neighbours and to trap each molecule that strikes it while it's empty. Desorption follows from that by detailed balance. “At once” marks a constant over kT/h, about 10¹³ s⁻¹, where this theory fails and no spread is given. A reaction's rate is how fast an unreacted site is converted for good, if that were its only reaction. A layer's group that leaves as a molecule counts as lost only once it's in the gas. Tunnelling, other conformers and a weakly bound molecule's free gliding are left out, so the spread isn't the whole error. These are single steps on an ideal face, and not rates of growth.", "celsius": [150, 250, 350, 450], "reactions": [{"equation": "C₂H₅O* → C₂H₄ + O* + H*", "vibrations": "calculated", "over_its_transition_state": {"log10_prefactor_per_second_at_250_C": 12.3, "arrhenius_activation_energy_eV_at_250_C": {"r²SCAN+rVV10": 1.46, "rev-vdW-DF2": 1.44, "optB88-vdW": 1.52, "HSE06-D3(BJ)": 1.47, "ωB97M-V": 1.62}, "log10_rate_constant_per_second": {"r²SCAN+rVV10": [-5.1, -1.8, 0.5, 2.1], "rev-vdW-DF2": [-4.9, -1.6, 0.6, 2.3], "optB88-vdW": [-5.8, -2.3, 0.0, 1.7], "HSE06-D3(BJ)": [-5.2, -1.9, 0.4, 2.0], "ωB97M-V": [-7.0, -3.3, -0.8, 1.0], "spread": [2.1, 1.7, 1.4, 1.3]}}, "log10_reverse_rate_constant_per_second": {"r²SCAN+rVV10": [-3.8, -1.0, 0.8, 2.1], "rev-vdW-DF2": [-3.3, -0.6, 1.1, 2.4], "optB88-vdW": [-4.7, -1.8, 0.2, 1.6], "HSE06-D3(BJ)": [-3.5, -0.8, 1.0, 2.3], "ωB97M-V": [-6.7, -3.4, -1.2, 0.4], "spread": [3.4, 2.8, 2.3, 2.0]}, "desorption_of_its_by_product": {"log10_prefactor_per_second_at_250_C": 15.0, "arrhenius_activation_energy_eV_at_250_C": {"r²SCAN+rVV10": 0.35, "rev-vdW-DF2": 0.27, "optB88-vdW": 0.4, "HSE06-D3(BJ)": 0.41, "ωB97M-V": 0.38}, "log10_rate_constant_per_second": {"r²SCAN+rVV10": [10.8, 11.6, 12.2, 12.5], "rev-vdW-DF2": [11.8, 12.5, 12.9, 13.1], "optB88-vdW": [10.2, 11.2, 11.8, 12.2], "HSE06-D3(BJ)": [10.1, 11.0, 11.7, 12.1], "ωB97M-V": [10.5, 11.4, 12.0, 12.3], "spread": [1.7, 1.5, 1.2, 1.0]}}, "log10_rate_per_site_per_second": {"r²SCAN+rVV10": [-5.1, -1.8, 0.5, 2.1], "rev-vdW-DF2": [-4.9, -1.6, 0.6, 2.3], "optB88-vdW": [-5.8, -2.3, 0.0, 1.7], "HSE06-D3(BJ)": [-5.2, -1.9, 0.4, 2.0], "ωB97M-V": [-7.0, -3.3, -0.8, 1.0], "spread": [2.1, 1.7, 1.4, 1.3]}}]}, "notes_on_the_results": {"doubts": ["This is one patch of 1.5 nm² of one glass, whose sites differ from each other and from other patches'. It has a hollow about 5 Å deep. In r²SCAN+rVV10 its three water molecules gain 1.35, 1.05 and 0.44 eV in turn, so the last is too weakly bound to stay even in moist air, and the second would probably desorb in a hot, dry reactor.", "The layer is crowded, in that its weakest molecule gains 0.5 eV less than a lone one in r²SCAN+rVV10. Any one molecule's loss can relieve that, so a fast loss may only thin the layer."]}, "run_times": ["r²SCAN+rVV10 relaxation, with the learned potential PET-MAD choosing the steps, 2 runs (147 to 153 atoms): 54 to 73 s each on 16 vCPUs (AMD EPYC).", "r²SCAN+rVV10 single point, with a search for lower electronic states, 7 runs (147 to 153 atoms): 114 to 411 s each on 16 vCPUs (AMD EPYC, Intel Xeon).", "search for the step's paths with the learned potential PET-MAD and D3(BJ) (153 atoms): 4,934 s on 32 vCPUs (AMD EPYC).", "r²SCAN+rVV10 search for saddles and their ends in the DFT code, with the learned potential PET-MAD choosing the steps (153 atoms): 3,330 s on 16 vCPUs (AMD EPYC).", "r²SCAN+rVV10 relaxation of a molecule in the DFT code, with the learned potential PET-MAD choosing the steps (6 atoms): 21 s on 8 vCPUs (Intel Xeon).", "r²SCAN+rVV10 single point of a molecule in the DFT code, with a search for lower electronic states (6 atoms): 37 s on 8 vCPUs (Intel Xeon).", "rev-vdW-DF2 single point of a molecule in the DFT code, with a search for lower electronic states (6 atoms): 40 s on 8 vCPUs (Intel Xeon).", "optB88-vdW single point of a molecule in the DFT code, with a search for lower electronic states (6 atoms): 39 s on 8 vCPUs (Intel Xeon).", "HSE06-D3(BJ) single point of a molecule in the DFT code, with a search for lower electronic states (6 atoms): 40 s on 8 vCPUs (Intel Xeon).", "ωB97M-V single point of a molecule in the DFT code, with a search for lower electronic states (6 atoms): 68 s on 8 vCPUs (Intel Xeon).", "rev-vdW-DF2 single point, with a search for lower electronic states (153 atoms): 77 s on 16 vCPUs (Intel Xeon).", "optB88-vdW single point, with a search for lower electronic states (153 atoms): 99 s on 16 vCPUs (Intel Xeon).", "HSE06-D3(BJ) single point, with a search for lower electronic states (153 atoms): 21 s on one H100.", "ωB97M-V single point, with a search for lower electronic states (153 atoms): 54 s on one H100.", "rev-vdW-DF2 single points on 4 structures in the DFT code, with a search for lower electronic states (153 atoms): 1,296 s on 16 vCPUs (Intel Xeon).", "optB88-vdW single points on 4 structures in the DFT code, with a search for lower electronic states (153 atoms): 443 s on 16 vCPUs (AMD EPYC).", "HSE06-D3(BJ) single points on 4 structures in the DFT code, with a search for lower electronic states (153 atoms): 5,761 s on 16 vCPUs (Intel Xeon).", "ωB97M-V single points on 4 structures in the DFT code, with a search for lower electronic states (153 atoms): 19,479 s on 16 vCPUs (Intel Xeon).", "r²SCAN+rVV10 force constants by finite differences in the DFT code, 4 runs (147 to 153 atoms): 249 to 2,039 s each on 16 vCPUs (AMD EPYC, Intel Xeon).", "r²SCAN+rVV10 force constants by finite differences in the DFT code (6 atoms): 221 s on 8 vCPUs (Intel Xeon)."]}